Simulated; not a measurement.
{"formula": "Sr2ScIrO6", "space_group": "C2/m", "property": "surface energy and work function", "of": {"face": "(2 0 -1)", "termination": "half a plane of Sc, with 2 O at 1.06 Å beneath it as cut"}, "method": {"name": "r²SCAN on a slab", "program": "dft", "known_error": "In our r²SCAN tests on four faces of Fe and Ni, work functions were 0.25 to 1.0 eV too low, and Fe's mean surface energy matched measurement; other magnets' are untested."}, "notes": ["The slab was started in the crystal's magnetic order, and no other was tried at the face.", "The surface stress is rough: in our test on one face of a metal, it went from 0.8 to 1.9 N/m with the mesh and the thickness.", "The moments are sizes, for each element's outermost atoms, however deep those lie. Each is within a sphere whose radius is about 0.4 of its atom's shortest bond, so a change in that bond at the face changes the value by that alone.", "The cut leaves half of one plane on each side, and a face that ends in a whole plane can have very different values.", "The cut breaks 21.8 Sr–O (2.66 to 3.12 Å) and 10.9 Sc–O (2.07 Å) bonds per nm², for the two new faces together.", "The slab is bare and stoichiometric. A learned potential (PET-OMat) chose its cut and starting positions, from which r²SCAN relaxed it, with its middle held. A reconstruction may have been missed, and no other thickness was tried.", "The values leave out spin–orbit coupling.", "The remaining notes are on the crystal's structure and ground state.", "Without a U, r²SCAN can turn an insulating oxide or halide with moments into a metal.", "The magnetic orders were compared without spin–orbit coupling, which is strong on Ir, and can change which is lowest.", "r²SCAN can give a metal moments that are too large, or that the real one lacks, and can choose the wrong order."], "caution": "The crystal's structure or ground state is in some doubt; see the notes after the results.", "values": {"surface_energy_J_per_m2": 1.67, "work_function_eV": 2.28, "tensile_surface_stress_averaged_over_directions_N_per_m": 0.0, "outer_atoms_move_out_from_slab_middle_A": {"Sc": -0.27}, "moment_within_spheres_of_topmost_atoms_μB": {"Ir": 0.73}, "their_moment_within_spheres_in_the_crystal_μB": {"Ir": 0.83}}, "structure": {"cell": {"a": 9.757, "b": 5.629, "c": 5.68, "beta": 125.43}, "sites": [["Sr", "4i", 0.2491, 0, 0.746], ["Sc", "2a", 0, 0, 0], ["Ir", "2d", 0, 0.5, 0.5], ["O", "4i", 0.2573, 0, 0.2042], ["O", "8j", 0.0279, 0.2563, 0.2854]], "relaxed_in": "r²SCAN", "starting_structure": "a calculated one from the Materials Project", "slab": {"atoms": 60, "thickness_A": 13.8, "surface_cell": {"a": 5.64, "b": 9.76, "gamma": 90.2}}}, "ground_state": {"method": "r²SCAN", "program": "dft", "energy_above_hull_meV_per_atom": 0, "magnetic_order": "ferromagnetic"}, "notes_on_the_results": {"notes": ["Another cut of this face gives 1.84 J/m², as the mean of its two sides.", "The remaining notes are on the crystal's structure and ground state.", "By the formula's charges, its Ir has four 5d electrons, and in an octahedron spin–orbit coupling usually leaves such an ion with no moment (J = 0). So the real crystal may well have no moments on Ir, and no order of them. In our tests K₂OsBr₆ and Ba₂YIrO₆ kept their moments even with the coupling, though both are really non-magnetic (Warzanowski et al., doi:10.1103/PhysRevB.108.125120, 2023; and Hammerath et al., arXiv:1707.06027, 2017)."]}, "run_times": {"this_property": ["The learned potential PET-OMat, first guess at the structure, which DFT may not use (10 atoms): 8 s on 4 vCPUs (Intel Xeon).", "The learned potential PET-OMat, screening and relaxations of candidate slabs, 3 runs (at most 96 atoms): from 2.1 min (1 face) to 6.2 min (12 faces) on 16 vCPUs, summing to 11 min.", "r²SCAN relaxation in a fixed cell, 5 runs (spin-polarised, cell with vacuum): from 91 s (30 atoms, 49 k-points, 5 steps) to 4.5 min (60 atoms, 28 k-points, 10 steps) on 16 vCPUs (AMD EPYC), summing to 14 min.", "r²SCAN single point (30 atoms, 100 k-points, spin-polarised, cell with vacuum): 9 s on one H100 GPU.", "r²SCAN single point (10 atoms, 1,700 k-points, spin-polarised): 4.7 min on 4 vCPUs (Intel Xeon 6975P-C).", "r²SCAN single point, 8 runs (spin-polarised): from 47 s (10 atoms, 1,400 k-points) to 4.8 min (60 atoms, 60 k-points, cell with vacuum) on 16 vCPUs (AMD EPYC), summing to 19 min.", "Together these used 12 vCPU-hours and 9 s of an H100.", "These runs were for 5 cuts of its faces together."]}}